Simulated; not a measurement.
{"property": "hyperfine couplings of a paramagnetic defect, as ESR and ENDOR would see them", "host": "zinc-blende GaAs", "formula": "GaAs", "defect": "a vacancy of As next to an interstitial H", "symbol": "v_As–H_i", "charge": -1, "spin_S": "1/2", "method": "Every coupling is calculated by DFT, and not measured, in the plane-wave PAW program VASP 6.6.1 (a patched build), with the tensors as in Szász, Hornos, Marsman and Gali (Phys. Rev. B 88, 075202). Each is under its method's name: the screened hybrid HSE06; DD-PBE0, an unscreened hybrid with a share of 1/ε∞ = 0.086 of exact exchange (with ε∞ from r²SCAN in our DFT code); the meta-GGA r²SCAN; or the GGA PBEsol. With less exact exchange a trapped carrier tends to spread further. The cell has 216 sites, on r²SCAN's lattice from our DFT code, with one mean-value k-point, a cutoff of 400 eV and the PAW files As_GW, Ga_GW and H. The starting structure and the spin came from an earlier search over sites, shapes and spins, in r²SCAN and HSE06 in our DFT code. HSE06 relaxed it at that spin, aiming at forces under 0.05 eV/Å. Each method was then made self-consistent at that one structure and spin, from HSE06's orbitals. To show the one k-point's error, which is probably smaller in the hybrids, PBEsol was also run on a 2×2×2 Monkhorst–Pack mesh. It leaves out the frozen core's polarisation at As and Ga. No quadrupole coupling is given for Ga, as the field gradient there depends too much on the PAW file or on spin–orbit coupling. The calculation is scalar-relativistic, with no spin–orbit coupling, and so has no g shift and no orbital term. It has no vibrations either. Nuclear spins, moments and abundances are from EasySpin's table, after Stone (IAEA INDC(NDS)-0658 and 0650).", "lab_check": "For nuclei other than transition-metal guests' own, the method passed its check against 73 measured couplings of 45 centres: HSE06's median error in a coupling's size was 7%, with 65 within 30%. DD-PBE0's was 7%, r²SCAN's 10% and PBEsol's 19%. HSE06's median error in 16 measured quadrupole couplings' sizes was 8%, and 58 of 71 centres had the point group of their source's model. Signs weren't checked, and many of the measured values were read from abstracts or from others' tables. Another 8 measured centres have no finished calculation.", "known_error": "In tests in HSE06 on a few centres, the largest coupling of the atom with the most spin changed by up to 7% in a cell twice as large (5 centres, in SiC, AlN, Si₃N₄ and HfO₂), by up to 3% with a higher cutoff and finer grids (9 centres), and by under 1% when relaxed further (10). In the first two of those tests, weaker couplings changed by up to 11% and 6%. All of those were at the Γ point. For five more centres in smaller cells of InGaZnO₄, In₂O₃ and ZnO, three of them at a mean-value point, the higher cutoff and finer grids changed none by over 4%. In narrower gaps the spin reaches further, and the errors are larger: for Se⁺ in Si, in PBEsol, 512 sites on a mesh changed the nearest Si's coupling by about 20%, and a weaker one by over a factor of two. Each PAW file was tested on a few small radicals or free ions, against all-electron X2C in PySCF in the same functional, with the coupling's operator by our own code. Each isotope below has VASP's error in a for the worst test with s-like spin, and for the worst with pure p or d spin, whose a comes from polarisation alone, where there was such a test. Those errors are percentages of the all-electron HSE06 value, and a positive one lies on the side away from zero. With p or d spin, much of r²SCAN's and PBEsol's difference from HSE06 in a is this error in the core's treatment, so b and the atoms' spins compare the functionals more fairly. The field gradients weren't tested in that way. Quadrupole couplings of B, Zn, Ga, Ge and In may be somewhat off. Searching 61 defects again, with three times the random moves, found a lower state at 7 of their 183 stable charges (4%).", "definitions": "Couplings are for H = S·A·I, with the state's whole spin S, and include the sign of the isotope's magnetic moment. The isotropic part a is the contact term. The axial part b is half of the dipolar principal value of largest size, so an axial tensor has a + 2b along its axis and a − b across it. At g = 2, 28.0 MHz splits a line by 1 mT. Vzz is the electric field gradient's principal value of largest size, and η is |Vxx − Vyy|/|Vzz|. In the methods other than HSE06, b and Vzz are from the principal values whose axes lie nearest to HSE06's. An atom's spin is the net spin, in electrons, of all the space that is nearer to it than to any other atom, so a vacancy's is shared among its neighbours. The parts by angular momentum are those within its PAW sphere, which misses much of a diffuse orbital and can take in some of a neighbour's. Places are in Å from the defect's middle. They and the axes are in the Cartesian frame of the primitive cell below. A small v is a vacancy.", "notes": ["In the search this charge was never the lowest, at any Fermi level in the gap, so it would be seen only out of equilibrium, as after light or irradiation."], "structure_in_HSE06": {"in_words": "One H lies between the sites, with 1 Ga at 1.58 Å. A 4-fold site of As is empty, 1.02 Å from the H. Of the host's other atoms, these have drawn together: Ga–Ga from 4.01 to 2.73 Å.", "atoms_as_element_x_y_z_spin": ["H -0.40 -0.22 -0.23 0.07", "Ga -1.13 -1.22 -1.21 0.01", "Ga 1.83 1.21 -0.65 0.02", "Ga 1.87 -0.75 1.25 0.04", "Ga -0.88 1.58 1.52 0.36", "As -2.50 0.19 -2.65 0.00", "As -2.50 -2.66 0.20 0.00"]}, "spin_on_all_atoms_by_element": {"HSE06": {"As": 0.35, "Ga": 0.58, "H": 0.07}, "DD-PBE0": {"As": 0.38, "Ga": 0.56, "H": 0.06}, "r²SCAN": {"As": 0.37, "Ga": 0.57, "H": 0.06}, "PBEsol": {"As": 0.39, "Ga": 0.55, "H": 0.06}, "PBEsol on the mesh": {"As": 0.39, "Ga": 0.55, "H": 0.06}}, "isotopes": {"¹H": {"I": "1/2", "γ/2π_MHz/T": 42.577, "natural_abundance_percent": 99.9885, "tests_on_radicals": {"with s-like spin": {"all_electron_a_in_HSE06_MHz": 1440, "VASP's_error_percent": {"HSE06": 0, "r²SCAN": 1, "PBEsol": 0}}}}, "⁶⁹Ga": {"I": "3/2", "γ/2π_MHz/T": 10.248, "Q_barn": 0.171, "natural_abundance_percent": 60.108, "tests_on_radicals": {"with s-like spin": {"all_electron_a_in_HSE06_MHz": 1783, "VASP's_error_percent": {"HSE06": 1, "r²SCAN": -4, "PBEsol": 1}}, "with pure p spin": {"all_electron_a_in_HSE06_MHz": -310, "VASP's_error_percent": {"HSE06": 6, "r²SCAN": 39, "PBEsol": 2}}, "VASP's_error_in_b_in_HSE06_percent": 3}}, "⁷⁵As": {"I": "3/2", "γ/2π_MHz/T": 7.315, "Q_barn": 0.314, "natural_abundance_percent": 100.0, "tests_on_radicals": {"with s-like spin": {"all_electron_a_in_HSE06_MHz": 1127, "VASP's_error_percent": {"HSE06": 2, "r²SCAN": -3, "PBEsol": 3}}, "with pure p spin": {"all_electron_a_in_HSE06_MHz": -25.0, "VASP's_error_percent": {"HSE06": 43, "r²SCAN": 218, "PBEsol": -30}}, "VASP's_error_in_b_in_HSE06_percent": 1}}}, "about_the_shells": "No symmetry was imposed on the runs. The approximate point group has those of the crystal's operations that keep the nearby atoms within 0.07 Å (0.2 Å in a flexible network, if its bonds match), and the main spins and their couplings within 15%, in HSE06 or on a mesh if one was run. Spins and tensors are averaged over it, since the supercell and its k-point often have less symmetry than the defect. Where they split like nuclei by more than that, the group found is too low. A shell is the nuclei of one element that lie about as far from the defect's middle and whose principal values match within about 5% of the largest, by symmetry or by chance. Its values are their mean, and its place, neighbours and axis are those of one of them. Only the defect's own atoms, those with the most spin and the most strongly coupled are given, and none that lies nearly as close to the defect's image in the next cell. The values are for one frozen structure, whose spin can be gathered on fewer atoms than ESR finds. A real centre that hops or tunnels between like distortions shows their average, and one on another of the host's sites may differ.", "approximate_point_group": "C1", "shells": [{"nucleus": "¹H", "count": 1, "role": "the defect's own", "place_Å": "-0.40 -0.22 -0.23", "from_the_nearest_atom_with_the_most_spin_Å": 2.56, "neighbours": "1 Ga at 1.58 Å", "spin_on_each_atom": {"HSE06": 0.069, "DD-PBE0": 0.064, "r²SCAN": 0.064, "PBEsol": 0.061, "PBEsol on the mesh": 0.061}, "spin_in_its_sphere_in_HSE06": {"p": 0.001}, "isotropic_a_MHz": {"PBEsol": 8.61, "PBEsol on the mesh": 3.71}, "axial_b_MHz": {"HSE06": 5.44, "DD-PBE0": 4.75, "r²SCAN": 5.31, "PBEsol": 4.04, "PBEsol on the mesh": 4.29}, "principal_values_in_HSE06_MHz": [9.94, -6.88, -5.86], "axis_of_b_in_HSE06": "-0.04 0.75 0.66"}, {"nucleus": "⁶⁹Ga", "count": 1, "role": "the one with the most spin in HSE06", "place_Å": "-0.88 1.58 1.52", "neighbours": "3 As at 2.48 to 2.50 Å and 1 H at 2.56 Å", "spin_on_each_atom": {"HSE06": 0.36, "DD-PBE0": 0.321, "r²SCAN": 0.349, "PBEsol": 0.281, "PBEsol on the mesh": 0.294}, "spin_in_its_sphere_in_HSE06": {"s": 0.144, "p": 0.171, "d": -0.001}, "isotropic_a_MHz": {"HSE06": 2285, "DD-PBE0": 2029, "r²SCAN": 2162, "PBEsol": 1766, "PBEsol on the mesh": 1866}, "axial_b_MHz": {"HSE06": 69.5, "DD-PBE0": 61.5, "r²SCAN": 70.1, "PBEsol": 52.4, "PBEsol on the mesh": 54.8}, "principal_values_in_HSE06_MHz": [2424, 2218, 2213], "axis_of_b_in_HSE06": "0.61 -0.54 -0.58"}, {"nucleus": "⁶⁹Ga", "count": 1, "caution": "Some of these results are doubtful; see the notes after them.", "place_Å": "1.87 -0.75 1.25", "from_the_nearest_atom_with_the_most_spin_Å": 3.62, "neighbours": "3 As at 2.49 to 2.67 Å, 1 Ga at 2.73 Å and 1 H at 2.77 Å", "spin_on_each_atom": {"HSE06": 0.041, "DD-PBE0": 0.043, "r²SCAN": 0.04, "PBEsol": 0.046, "PBEsol on the mesh": 0.034}, "spin_in_its_sphere_in_HSE06": {"s": 0.018, "p": 0.009, "d": 0.005}, "isotropic_a_MHz": {"HSE06": 294, "DD-PBE0": 352, "r²SCAN": 323, "PBEsol": 419, "PBEsol on the mesh": 185}, "axial_b_MHz": {"HSE06": 5.82, "DD-PBE0": 5.05, "r²SCAN": 6.62, "PBEsol": 4.35, "PBEsol on the mesh": 3.78}, "principal_values_in_HSE06_MHz": [306, 292, 285], "axis_of_b_in_HSE06": "0.07 -0.38 0.92", "notes_on_the_results": {"caution": ["Between the one k-point and the mesh, PBEsol differs by over a third in this shell's largest hyperfine coupling, so every method is rough there."]}}, {"nucleus": "⁷⁵As", "count": 1, "place_Å": "0.41 3.06 3.07", "from_the_nearest_atom_with_the_most_spin_Å": 2.49, "neighbours": "4 Ga at 2.44 to 2.49 Å", "spin_on_each_atom": {"HSE06": 0.078, "DD-PBE0": 0.076, "r²SCAN": 0.077, "PBEsol": 0.071, "PBEsol on the mesh": 0.07}, "spin_in_its_sphere_in_HSE06": {"s": 0.008, "p": 0.033, "d": 0.002}, "isotropic_a_MHz": {"HSE06": 168, "DD-PBE0": 152, "r²SCAN": 168, "PBEsol": 139, "PBEsol on the mesh": 149}, "axial_b_MHz": {"HSE06": 23.8, "DD-PBE0": 23.2, "r²SCAN": 24.1, "PBEsol": 21.4, "PBEsol on the mesh": 20.2}, "principal_values_in_HSE06_MHz": [216, 146, 142], "axis_of_b_in_HSE06": "0.43 0.62 0.66", "quadrupole_coupling_eQVzz/h_MHz": {"HSE06": -20.2, "DD-PBE0": -21.4, "r²SCAN": -20.9, "PBEsol": -22.1, "PBEsol on the mesh": -18.5}, "η_in_HSE06": 0.76}, {"nucleus": "⁷⁵As", "count": 1, "place_Å": "-2.43 3.03 0.23", "from_the_nearest_atom_with_the_most_spin_Å": 2.48, "neighbours": "4 Ga at 2.44 to 2.48 Å", "spin_on_each_atom": {"HSE06": 0.058, "DD-PBE0": 0.057, "r²SCAN": 0.057, "PBEsol": 0.053, "PBEsol on the mesh": 0.056}, "spin_in_its_sphere_in_HSE06": {"s": 0.006, "p": 0.022, "d": 0.002}, "isotropic_a_MHz": {"HSE06": 131, "DD-PBE0": 127, "r²SCAN": 132, "PBEsol": 124, "PBEsol on the mesh": 110}, "axial_b_MHz": {"HSE06": 16.6, "DD-PBE0": 15.9, "r²SCAN": 16.6, "PBEsol": 14.4, "PBEsol on the mesh": 16.0}, "principal_values_in_HSE06_MHz": [164, 116, 112], "axis_of_b_in_HSE06": "0.64 -0.63 0.43", "quadrupole_coupling_eQVzz/h_MHz": {"HSE06": 20.1, "DD-PBE0": 21.7, "r²SCAN": 20.8, "PBEsol": 23.0, "PBEsol on the mesh": 23.0}, "η_in_HSE06": 0.88}, {"nucleus": "⁶⁹Ga", "count": 1, "place_Å": "-3.84 4.45 1.64", "from_the_nearest_atom_with_the_most_spin_Å": 4.13, "neighbours": "4 As at 2.45 to 2.46 Å", "spin_on_each_atom": {"HSE06": 0.028, "DD-PBE0": 0.029, "r²SCAN": 0.028, "PBEsol": 0.029, "PBEsol on the mesh": 0.026}, "spin_in_its_sphere_in_HSE06": {"s": 0.009, "p": 0.013, "d": 0.003}, "isotropic_a_MHz": {"HSE06": 137, "DD-PBE0": 144, "r²SCAN": 139, "PBEsol": 146, "PBEsol on the mesh": 132}, "axial_b_MHz": {"HSE06": 6.58, "DD-PBE0": 6.5, "r²SCAN": 7.02, "PBEsol": 6.2, "PBEsol on the mesh": 5.56}, "principal_values_in_HSE06_MHz": [150, 132, 130], "axis_of_b_in_HSE06": "-0.42 0.45 0.79"}, {"nucleus": "⁶⁹Ga", "count": 1, "place_Å": "-1.13 -1.22 -1.21", "from_the_nearest_atom_with_the_most_spin_Å": 3.92, "neighbours": "1 H at 1.58 Å and 3 As at 2.44 to 2.47 Å", "spin_on_each_atom": {"HSE06": 0.014, "DD-PBE0": 0.014, "r²SCAN": 0.015, "PBEsol": 0.013, "PBEsol on the mesh": 0.014}, "spin_in_its_sphere_in_HSE06": {"s": 0.008, "p": 0.017, "d": 0.001}, "isotropic_a_MHz": {"HSE06": 124, "DD-PBE0": 114, "r²SCAN": 127, "PBEsol": 103, "PBEsol on the mesh": 122}, "axial_b_MHz": {"HSE06": 7.6, "DD-PBE0": 7.18, "r²SCAN": 8.18, "PBEsol": 6.72, "PBEsol on the mesh": 5.97}, "principal_values_in_HSE06_MHz": [139, 117, 116], "axis_of_b_in_HSE06": "0.60 0.56 0.58"}, {"nucleus": "⁶⁹Ga", "count": 1, "place_Å": "-1.01 4.47 4.48", "from_the_nearest_atom_with_the_most_spin_Å": 4.14, "neighbours": "4 As at 2.45 to 2.46 Å", "spin_on_each_atom": {"HSE06": 0.029, "DD-PBE0": 0.028, "r²SCAN": 0.028, "PBEsol": 0.027, "PBEsol on the mesh": 0.029}, "spin_in_its_sphere_in_HSE06": {"s": 0.007, "p": 0.014, "d": 0.004}, "isotropic_a_MHz": {"HSE06": 116, "DD-PBE0": 114, "r²SCAN": 116, "PBEsol": 108, "PBEsol on the mesh": 128}, "axial_b_MHz": {"HSE06": 7.15, "DD-PBE0": 6.73, "r²SCAN": 7.44, "PBEsol": 6.08, "PBEsol on the mesh": 6.28}, "principal_values_in_HSE06_MHz": [130, 110, 108], "axis_of_b_in_HSE06": "0.73 -0.48 -0.48"}], "agreement_between_methods": {"about": "Each is against HSE06. The overlap is 1 − Σ|s − s′|/Σ(|s| + |s′|) over all atoms, and is 1 where their spins are the same. The counts and the mean are over the shells above that have a principal value of 5 MHz or more in HSE06, and the mean is of the changes' sizes, in the principal value whose axis lies nearest to that of HSE06's largest.", "DD-PBE0": {"overlap_of_the_atoms'_spins": 0.94, "shells_with_the_same_sign_of_a": "7 of 8", "same_strongest_shell": true, "mean_change_in_the_largest_principal_value_percent": 11}, "r²SCAN": {"overlap_of_the_atoms'_spins": 0.97, "shells_with_the_same_sign_of_a": "7 of 8", "same_strongest_shell": true, "mean_change_in_the_largest_principal_value_percent": 5}, "PBEsol": {"overlap_of_the_atoms'_spins": 0.88, "shells_with_the_same_sign_of_a": "7 of 8", "same_strongest_shell": true, "mean_change_in_the_largest_principal_value_percent": 23}}, "host_crystal": {"space_group": "F-43m", "primitive_cell_Å": ["2.8340 -2.8341 0.0000", "-2.8340 0.0000 -2.8340", "2.8340 2.8341 0.0000"], "supercell_matrix": [[3, 6, 3], [3, 0, 3], [3, 0, -3]], "nearest_image_Å": 17}, "run_times": ["a rough start in PBEsol or PBEsol+U, an HSE06 relaxation, and the couplings in HSE06 and then in the three other methods, and in PBEsol on a mesh, in VASP (216 atoms): 10,442 s on 32 vCPUs (AMD EPYC)."]}